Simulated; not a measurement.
{"formula": "RbPb2LaCl8", "space_group": "Pmmm", "property": "refractive index and optical absorption", "method": {"name": "r²SCAN with spin–orbit coupling, by independent particles, with the shift that would give HSE06's gap without the coupling, and without excitons, local fields or phonons", "program": "dft", "known_error": "In our tests it missed 15 measured gaps of compounds of Tl, Pb or Bi by 0.4 eV on average, mostly too low, and eight refractive indices were 4% too high."}, "notes": ["Each transition is smeared by 0.1 eV, which limits how well an onset is placed.", "r²SCAN misplaces the f levels of La, so the transitions from or to them are unreliable.", "If this is a halide perovskite, its gap with the coupling is far too narrow: in our tests by 0.5 eV with germanium, and in static cubic cells by 1.1 to 2.1 with tin and 1.5 with lead.", "The remaining notes are on the crystal's structure and ground state.", "Without spin–orbit coupling, the gap in r²SCAN+rVV10 of a halide of Tl or Pb is typically about 10% too narrow.", "With spin–orbit coupling a gap in r²SCAN+rVV10 is usually too narrow, so it needn't be nearer the real one than the gap without."], "caution": "The crystal's structure or ground state is in some doubt; see the notes after the results.", "values": {"refractive_index_at_long_wavelengths": 1.95, "electronic_permittivity": 3.82, "refractive_index_at_589_nm": 2.02, "refractive_index_at_589_nm_by_polarisation": {"along a": 2.01, "along b": 2.02, "along c": 2.02}, "birefringence_at_long_wavelengths": 0.012, "birefringence_at_589_nm": 0.012, "abbe_number": 20, "onset_of_direct_absorption_at_1_per_μm_eV": 4.35, "onset_above_band_gap_eV": 0.47, "onset_of_direct_absorption_at_10_per_μm_eV": 4.52, "direct_absorption_at_589_nm_per_μm": 0, "efficiency_of_an_ideal_solar_cell_0.5_μm_thick_by_direct_absorption_percent": 0.0}, "structure": {"cell": {"a": 5, "b": 7.106, "c": 9.829}, "sites": [["Rb", "1a", 0, 0, 0], ["Pb", "2t", 0.5, 0.5, 0.2367], ["La", "1c", 0, 0, 0.5], ["Cl", "2o", 0.5, 0.2697, 0], ["Cl", "2p", 0.5, 0.2296, 0.5], ["Cl", "4u", 0, 0.256, 0.2717]], "relaxed_in": "r²SCAN+rVV10", "starting_structure": "a calculated one from the Alexandria database"}, "ground_state": {"method": "r²SCAN+rVV10", "program": "dft", "energy_above_hull_meV_per_atom": 57, "magnetic_order": "none"}, "notes_on_the_results": {"notes": ["Every transition is moved up by 0.55 eV, which without the coupling would make the least direct gap 4.37 eV, as in HSE06. The coupling narrows r²SCAN's least direct gap by 0.49 eV, to 3.33 eV, which the shift makes 3.88 eV. It narrows r²SCAN's band gap by 0.49 eV, and the same change turns the 4.37 eV in HSE06 into 3.88 eV.", "Direct absorption that is under 1 per μm, but can still matter in a thick piece, begins at the least direct gap of 3.88 eV.", "Some polarisation reaches 1 per μm at 4.29 eV, and at 4.41 eV all of them do, a spread of 0.12 eV. By axis, it is first reached at 4.29 eV along a, 4.41 eV along b and 4.37 eV along c.", "Up to 11 eV, the mean ε₂, smoothed by 0.1 eV, has peaks of 4.5 at 4.8 eV and 4.8 at 6.8 eV.", "Without the coupling, by the same functional and shift, absorption would reach 1 per μm at 4.72 eV, which is 0.35 eV above its band gap of 4.37 eV; the spread between polarisations would be 0.11 eV; the index at 589 nm would be 1.98; the Abbe number would be 24.3; a film's efficiency would be 0.0%.", "The remaining notes are on the crystal's structure and ground state.", "The crystal's relaxation moved far from the starting structure.", "The crystal's relaxation began in space group P2/m with 12 atoms in the primitive cell, and ended within 0.03 Å of the higher symmetry of space group Pmmm."]}, "run_times": {"this_property": ["r²SCAN single point, 2 runs (12 atoms): 10 s (36 k-points) and 19 s (108 k-points) on 4 vCPUs (Intel Xeon).", "r²SCAN single point with band energies (12 atoms, 36 k-points, bands at 75 k-points): 19 s on 16 vCPUs (Intel Xeon).", "r²SCAN single point with band energies (12 atoms, 36 k-points, bands at 5 k-points): 10 s on 4 vCPUs (Intel Xeon).", "HSE06 single point with band energies (12 atoms, 16 k-points, bands at 4 k-points): 20 s on 16 vCPUs (Intel Xeon).", "r²SCAN+SOC single point with band energies (12 atoms, 36 k-points, with a search for the band edges over many further k-points): 19 s on 16 vCPUs (Intel Xeon).", "r²SCAN+SOC single point with independent-particle optics (12 atoms, 45 k-points, 1,215-point k-mesh for the optics, 252 bands): 12 min on 16 vCPUs (Intel Xeon).", "r²SCAN single point with independent-particle optics (12 atoms, 45 k-points, 1,215-point k-mesh for the optics, 126 bands): 2.0 min on 16 vCPUs (Intel Xeon).", "r²SCAN single point with independent-particle optics (12 atoms, 48 k-points, 24-point k-mesh for the optics, 126 bands, k·p interpolation between the k-points): 1.9 min on 4 vCPUs (Intel Xeon).", "Together these used 4.0 vCPU-hours."]}}